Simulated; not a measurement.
{"formula": "C8H9BrN2O", "space_group": "P2_1", "property": "band gap", "method": {"name": "HSE06, without phonons or spin–orbit coupling, but for the values that name the coupling", "program": "dft", "known_error": "In our tests on crystals of molecules or rare-gas atoms, HSE06's gap was 2 to 4.6 eV narrower than our G₀W₀'s and 3.8 narrower than one measured band gap, though 0.3 above one edge of absorption."}, "notes": ["Coordinates of k are in the reciprocal axes of the conventional cell."], "structure": {"cell": {"a": 5.91, "b": 4.808, "c": 14.716, "beta": 99}, "sites": [["C", "2a", 0.0544, 0, 0.3416], ["C", "2a", 0.0543, 0.6219, 0.7395], ["C", "2a", 0.0575, 0.3066, 0.6111], ["C", "2a", 0.0697, 0.3289, 0.2102], ["C", "2a", 0.1513, 0.2067, 0.1254], ["C", "2a", 0.279, 0.5443, 0.7734], ["C", "2a", 0.281, 0.2354, 0.6464], ["C", "2a", 0.3941, 0.3501, 0.7275], ["H", "2a", 0.0287, 0.7143, 0.4521], ["H", "2a", 0.0359, 1.0125, 0.8099], ["H", "2a", 0.2294, 0.0566, 0.3689], ["H", "2a", 0.2211, 0.4046, 0.2559], ["H", "2a", 0.201, 0.2937, 0.9419], ["H", "2a", 0.2322, 0.6001, 0.086], ["H", "2a", 0.3664, 0.6367, 0.8365], ["H", "2a", 0.4178, 0.1322, 0.0066], ["H", "2a", 0.4305, 0.7948, 0.2457], ["O", "2a", 0.1437, 0.9547, 0.1082], ["N", "2a", 0.2414, 0.3925, 0.0736], ["N", "2a", 0.3341, 0.3187, -0.0055], ["Br", "2a", 0.4338, 0.9759, 0.5795]], "relaxed_in": "r²SCAN+rVV10", "starting_structure": "a measured one from the Crystallography Open Database"}, "values": {"band_gap_eV": 4.67, "gap_type": "indirect", "valence_top_at": "zone-boundary point k = (0.5, 0.5, 0)", "conduction_bottom_at": "zone-boundary point k = (0.5, 0, −0.5)", "least_direct_gap_eV": 4.99, "least_direct_gap_at": "zone-boundary point k = (0.5, 0.5, −0.5)", "band_gap_with_spin_orbit_eV": 4.66}, "ground_state": {"method": "r²SCAN+rVV10", "program": "dft", "energy_above_hull_meV_per_atom": 267, "band_gap_eV": 3.86, "magnetic_order": "none"}, "notes_on_the_results": {"notes": ["The gap with spin–orbit coupling is HSE06's, less the 0.01 eV that the coupling takes from the gap in r²SCAN on this structure.", "The remaining notes are on the crystal's structure and ground state.", "Its volume ends 7% smaller than in the measured structure from which it began. The calculation leaves out thermal and zero-point expansion."]}, "run_times": {"this_property": ["HSE06 single point with band energies (42 atoms, 18 k-points, bands at 9 k-points): 36 s on 16 vCPUs (AMD EPYC).", "r²SCAN single point (42 atoms, 24 k-points): 15 s on 4 vCPUs (AMD EPYC).", "r²SCAN single point (42 atoms, 100 k-points): 15 s on 16 vCPUs (AMD EPYC).", "r²SCAN single point with band energies, 3 runs (42 atoms, 24 k-points): from 13 s (bands at 34 k-points) to 24 s (bands at 68 k-points) on 16 vCPUs (AMD EPYC), summing to 50 s.", "r²SCAN+SOC single point with band energies (42 atoms, 24 k-points, with a search for the band edges over many further k-points): 79 s on 16 vCPUs (AMD EPYC).", "Together these used 49 vCPU-minutes.", "Of these, the runs added for a study of the band edges with spin–orbit coupling (methods run: r²SCAN, r²SCAN+SOC) used 39 vCPU-minutes.", "A calculation may also rest on runs that weren't added for it."]}}